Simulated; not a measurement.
{"formula": "YScAu", "space_group": "Pnma", "property": "relaxed structure and formation energy", "method": {"name": "r²SCAN", "program": "our DFT code", "known_error": "On alloys and other crystals with few anions or none in our tests, it missed measured formation enthalpies by 0.05 eV per atom and volumes by 1.5% on average. Its competing phases and elements may have used any of our builds. Put on one zero, their energies agreed within 0.13 meV per atom in nine of ten, but about one magnetic run in fifty ended in another state."}, "notes": ["A learned potential took the relaxation's first steps, and DFT finished it. No distortion of lower symmetry was looked for, except any that an order of spins or orbitals brings, so the crystal may be unstable against one.", "The values with spin–orbit coupling rest on a further run, with no atom moved. All the others leave it out. In our tests on six compounds, our DFT code and VASP differed by 0.01 eV per atom on average in the coupling's effect on the formation energy.", "The hull is built from a list of measured and predicted phases of these elements, in the same method. Most of those were relaxed by a learned potential and then loosely by DFT, which in a few left the potential's cell as it was.", "In our tests the cohesive energies of 22 transition metals missed by 0.4 eV per atom on average, and a compound carries its elements' errors in proportion.", "The states at the Fermi level are averaged over about 0.1 eV.", "The formation energy is relative to hcp Y (ferromagnetic in r²SCAN, unlike the real metal; the moments lower that metal by about 40 meV per Y atom), hcp Sc (ferromagnetic in r²SCAN, unlike the real metal; the moments lower that metal by about 40 meV per Sc atom) and fcc Au."], "caution": "Some of these results are doubtful; see the notes after them.", "values": {"formation_energy_eV_per_atom": -0.734, "energy_above_hull_meV_per_atom": 0, "cohesive_energy_eV_per_atom": 4.59, "band_gap_eV": 0.0, "states_at_fermi_level_per_eV_per_atom": 0.61, "unenhanced_sommerfeld_coefficient_mJ_per_K2_per_mol_of_atoms": 1.44, "density_g_per_cm3": 7.7, "volume_Å3_per_atom": 23.77, "magnetic_order": "none", "formation_energy_with_spin_orbit_eV_per_atom": -0.778, "band_gap_with_spin_orbit_eV": 0.0, "states_at_fermi_level_with_spin_orbit_per_eV_per_atom": 0.56, "dimensions_of_bonding": 3, "is_polar": false, "nearest_neighbours_Å": {"Sc–Au": 2.72, "Y–Au": 2.92}, "neighbours": {"Y": "5 Au (1 at 2.92, 2 at 3.16 and 2 at 3.40 Å), 6 Sc (2 at 3.36, 1 at 3.44 and 3 at 3.48 Å) and 2 Y at 3.73 Å", "Sc": "4 Au (1 at 2.72, 1 at 2.83 and 2 at 2.92 Å), 6 Y (2 at 3.36, 1 at 3.44 and 3 at 3.48 Å) and 2 Sc at 3.38 Å", "Au": "4 Sc (1 at 2.72, 1 at 2.83 and 2 at 2.92 Å) and 5 Y (1 at 2.92, 2 at 3.16 and 2 at 3.40 Å)"}, "lowest_mixture_of_other_formulas": [{"formula": "Sc2Au", "space_group": "Pnma", "share_of_atoms": 0.5, "formation_energy_eV_per_atom": -0.715, "structure_is_from": "the Materials Project"}, {"formula": "Y2Au", "space_group": "Pnma", "share_of_atoms": 0.5, "formation_energy_eV_per_atom": -0.709, "structure_is_from": "the Materials Project"}], "energy_above_that_mixture_meV_per_atom": -22}, "structure": {"cell": {"a": 7.055, "b": 4.773, "c": 8.472}, "sites": [["Y", "4c", 0.0209, 0.25, 0.1785], ["Sc", "4c", 0.142, 0.25, 0.5767], ["Au", "4c", 0.258, 0.25, 0.8967]], "relaxed_in": "r²SCAN", "before_relaxation": {"source": "a guess, made by putting other elements into another crystal's structure, and relaxing or resizing it with learned potentials", "space_group": "Pnma", "cell": {"a": 7.23, "b": 4.74, "c": 8.356}, "sites": [["Y", "4c", 0.0202, 0.25, 0.1775], ["Sc", "4c", 0.1453, 0.25, 0.5781], ["Au", "4c", 0.2676, 0.25, 0.8979]]}}, "notes_on_the_results": {"notes": ["Learned potentials relaxed some other structures of this formula and put them higher, and DFT didn't calculate them, so one may still be lower. The nearest is in space group P-62m, and is estimated to lie about 30 meV per atom higher.", "The relaxed crystal is itself among the listed phases, one built by analogy with a form of CeAuZn.", "No lower state came from starting with parallel or opposed spins."]}, "run_times": {"relaxation_and_ground_state": ["The learned potential PET-MAD, first guess at the structure, which DFT may not use (12 atoms): 7 s on 4 vCPUs (AMD EPYC).", "Our DFT code, r²SCAN single point, 8 runs (12 atoms): from 11 s (120 k-points, light settings) to 94 s (120 k-points, spin-polarised, light settings) on 4 vCPUs, summing to 4.5 min.", "Our DFT code, r²SCAN single point, 4 runs: from 12 s (12 atoms, 320 k-points) to 28 s (24 atoms, 64 k-points, spin-polarised, light settings) on 16 vCPUs, summing to 82 s.", "Our DFT code, r²SCAN relaxation (12 atoms, 144 k-points, 6 steps): 15 s on 16 vCPUs (AMD EPYC).", "Our DFT code, r²SCAN single point with band energies (12 atoms, 160 k-points, bands at 170 k-points): 12 s on 16 vCPUs (AMD EPYC).", "Our DFT code, r²SCAN single point with density of states (12 atoms, 72 k-points, 576-point k-mesh for the density of states): 12 s on 16 vCPUs (AMD EPYC).", "Our DFT code, r²SCAN+SOC single point with density of states (12 atoms, 72 k-points, 576-point k-mesh for the density of states): 38 s on 16 vCPUs (AMD EPYC).", "Together these used 61 vCPU-minutes."]}}